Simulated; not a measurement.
{"formula": "Y2IrO6", "space_group": "P2_1/c", "property": "lattice thermal conductivity", "of": {"temperature_K": 300}, "method": {"name": "the phonons' Boltzmann equation with three-phonon, four-phonon and isotope scattering but none by spins, and wave-like tunnelling between branches, on forces from r²SCAN", "program": "The DFT code, phono3py 4.13 and FourPhonon 1.3, with our own scripts for the force constants", "known_error": "In our test of r²SCAN near 300 K on 44 crystals that are bonded in three dimensions, it lay typically 13% above single crystals' measured values and 50% above polycrystals', and one in ten was off by a factor of 2. None of those was a metal or a magnet, or held hydrogen."}, "notes": ["The crystal is taken as perfectly ordered, and any mixing of its elements on one kind of site, as in a solid solution, would usually lower the conductivity, and greatly if their masses differ widely.", "The conductivity is a mean over directions, for the perfect lattice as it is at 0 K, whether or not that survives to this temperature.", "The force constants were fitted to the forces in 78 randomly displaced supercells, with Born charges found by perturbation theory with PBEsol+U, on the crystal as relaxed in that, with a U of 2.5 eV on Ir.", "The forces are those of the antiferromagnetic state that was calculated, at 0 K. Heat that the spins carry is left out, and so is their scattering of phonons. That scattering would lower the lattice's part, above all where the spins are disordered. In our test at 300 K, MnF₂, MnO and MnTe, and NiO and Fe₂O₃ with a U, came out at 0.7 to 1.4 times their measured conductivities, but Cr₂O₃ at 3.4 times.", "The strongest bonds set the cubic forces' share, which says little of a loosely held atom.", "The carriers' medians are weighted by the heat that each mode carries, and that of the free path needn't be the product of the other two. These medians follow whichever modes still carry the heat, so more scattering can raise them.", "The carriers' speed along a direction is only its part that way, and the figures that name no direction are of the mean.", "Branches are counted from the lowest at each wavevector.", "The phonons' mesh has 405 wavevectors, and a listed mode's share of the heat is that of all its equivalent wavevectors together. The modes nearest Γ also stand for the longer waves that the mesh misses, so their shares, and those of the lowest frequencies, depend on the mesh.", "Tunnelling between branches is in the conductivity, and is left out of the shares of the heat and of the medians.", "The grains' walls are taken to scatter every phonon. The values by axis within one grain have the bulk crystal's tunnelling.", "The heat capacity and the diffusivity too are the vibrations' alone.", "Wavevectors q are in the reciprocal axes of the conventional cell.", "The values leave out spin–orbit coupling.", "The remaining notes are on the crystal's structure and ground state.", "The magnetic orders were compared without spin–orbit coupling, which is strong on Ir, and can change which is lowest.", "r²SCAN can choose the wrong magnetic order, or give one to a crystal that really has none."], "caution": "The crystal's structure or ground state is in some doubt; see the notes after the results.", "values": {"conductivity_W_per_m_K": 3.7, "conductivity_by_axis_W_per_m_K": {"a": 4.0, "b": 4.8, "c": 2.6}, "principal_conductivities_W_per_m_K": [2.4, 4.0, 4.8], "isotopically_pure_conductivity_W_per_m_K": 3.7, "conductivity_in_100_nm_grains_W_per_m_K": 2.6, "conductivity_by_axis_within_one_100_nm_grain_W_per_m_K": {"a": 2.8, "b": 3.1, "c": 1.9}, "frequency_below_which_heat_is_carried_in_100_nm_grains_cm-1": {"50%": 60, "90%": 190}, "percent_of_heat_by_the_lowest_three_branches_in_100_nm_grains": 62, "lattice_thermal_diffusivity_mm2_per_s": 1.5, "isochoric_heat_capacity_MJ_per_m3_K": 2.46, "heat_carriers": {"median_free_path_nm": 35, "median_speed_km_per_s": 2.5, "median_lifetime_ps": 11, "percent_of_heat_capacity_that_carries_half_the_heat": 0.58}, "heat_carriers_along_the_best_direction": {"median_speed_km_per_s": 2.4, "median_lifetime_ps": 14, "percent_of_heat_capacity_that_carries_half_the_heat": 0.24}, "heat_carriers_along_the_worst_direction": {"median_speed_km_per_s": 1.4, "median_lifetime_ps": 9.5, "percent_of_heat_capacity_that_carries_half_the_heat": 0.47}, "frequency_below_which_heat_is_carried_cm-1": {"50%": 50, "90%": 151}, "percent_of_heat_by_frequency_cm-1": {"0 to 50": 50, "50 to 100": 31, "100 to 150": 8, "150 to 200": 4, "200 to 250": 1, "250 to 300": 0, "over 300": 5}, "percent_of_heat_by_branch": {"1": 20, "2": 23, "3": 30, "4": 4, "5": 4, "6": 2, "7 to 54": 16}, "modes_that_carry_the_most_heat": [{"branch": 3, "at": "q = (0, 1/9, 0)", "equivalent_wavevectors": 2, "frequency_cm-1": 35, "speed_km_per_s": 5.4, "lifetime_ps": 73, "percent_of_heat": 8.2}, {"branch": 3, "at": "q = (1/9, 1/9, 0)", "equivalent_wavevectors": 4, "frequency_cm-1": 51, "speed_km_per_s": 4.8, "lifetime_ps": 20, "percent_of_heat": 3.7}, {"branch": 3, "at": "q = (1/9, 0, 0)", "equivalent_wavevectors": 2, "frequency_cm-1": 32, "speed_km_per_s": 4.2, "lifetime_ps": 39, "percent_of_heat": 3.3}, {"branch": 3, "at": "q = (1/9, 0, −1/5)", "equivalent_wavevectors": 2, "frequency_cm-1": 40, "speed_km_per_s": 4.5, "lifetime_ps": 26, "percent_of_heat": 2.7}, {"branch": 2, "at": "q = (0, 1/9, 0)", "equivalent_wavevectors": 2, "frequency_cm-1": 20, "speed_km_per_s": 3.0, "lifetime_ps": 77, "percent_of_heat": 2.6}, {"branch": 2, "at": "q = (1/9, 1/9, −1/5)", "equivalent_wavevectors": 4, "frequency_cm-1": 29, "speed_km_per_s": 2.7, "lifetime_ps": 39, "percent_of_heat": 2.3}, {"branch": 3, "at": "q = (1/9, 1/9, −1/5)", "equivalent_wavevectors": 4, "frequency_cm-1": 53, "speed_km_per_s": 4.6, "lifetime_ps": 13, "percent_of_heat": 2.2}, {"branch": 2, "at": "q = (1/9, 0, 0)", "equivalent_wavevectors": 2, "frequency_cm-1": 25, "speed_km_per_s": 2.9, "lifetime_ps": 51, "percent_of_heat": 2.1}], "heat_capacity_weighted_anharmonic_linewidth_percent_of_frequency": 2.7, "cubic_forces_at_classical_thermal_displacements_percent_of_harmonic": 16, "four_phonon_percent_of_heat_carrying_phonons_scattering": 6, "tunnelling_percent_of_conductivity": 9}, "structure": {"cell": {"a": 5.304, "b": 5.824, "c": 8.869, "beta": 121.13}, "sites": [["Y", "4e", 0.2963, 0.0884, 0.7573], ["Ir", "2a", 0, 0, 0], ["O", "4e", 0.0809, 0.0678, 0.2321], ["O", "4e", 0.2326, 0.7229, 0.0841], ["O", "4e", 0.3506, 0.1664, 0.0524]], "relaxed_in": "r²SCAN", "starting_structure": "a calculated one from the Alexandria database"}, "ground_state": {"method": "r²SCAN", "program": "dft", "energy_above_hull_meV_per_atom": 38, "magnetic_order": "antiferromagnetic"}, "notes_on_the_results": {"notes": ["The direction of the lowest principal value lies 8° from the normal to a and b.", "The conductivity would be 6% higher without four-phonon scattering, and 1% lower in the relaxation-time approximation.", "Our own correction for the longest sound waves, which phono3py's mesh samples poorly, gives 15% of the conductivity.", "Tunnelling isn't calculated again for the mean values without four-phonon scattering, with one isotope of each element and in grains, but is held at 0.33 W/(m K).", "By the fitted force constants, the lowest optical mode at Γ is 77 cm⁻¹, moving the atoms mostly along a, with 51% of its kinetic energy on Ir, 32% on Y and 17% on O; and the lowest mode of the waves that double the cell, at q = (0, 0, 1/2), is 45 cm⁻¹, with 42% of its kinetic energy on Ir, 36% on Y and 21% on O.", "A separate calculation of its harmonic spectrum, by frozen waves, found no imaginary mode at its own wavevectors.", "The remaining notes are on the crystal's structure and ground state.", "Without a U, the gap in r²SCAN of a compound with moments on an open d shell can be several times too narrow."]}, "run_times": {"this_property": ["Drawing of randomly displaced supercells: 2 s on 4 vCPUs (AMD EPYC).", "r²SCAN single point, 82 runs (spin-polarised): from 16 s (54 atoms, 9 k-points) to 1.8 min (90 atoms, 18 k-points) on 16 vCPUs, summing to 50 min.", "PBEsol+U single point, 7 runs (18 atoms, spin-polarised): from 7 s (24 k-points, light settings) to 21 s (40 k-points) on 4 vCPUs (AMD EPYC), summing to 83 s.", "PBEsol+U single point, 2 runs (18 atoms, spin-polarised): 24 s (192 k-points) and 25 s (168 k-points) on 16 vCPUs (AMD EPYC).", "PBEsol+U relaxation (18 atoms, 90 k-points, spin-polarised, 8 steps): 25 s on 16 vCPUs (AMD EPYC).", "PBEsol+U search for the lowest filling of the orbitals (18 atoms, 12 k-points, spin-polarised, light settings): 7 s on 4 vCPUs (AMD EPYC).", "PBEsol+U single point with band energies, 3 runs (18 atoms, 168 k-points, spin-polarised): from 18 s (bands at 44 k-points) to 36 s (bands at 276 k-points) on 16 vCPUs (AMD EPYC), summing to 72 s.", "PBEsol+U DFPT permittivity and Born charges with their ground state (18 atoms, 168 k-points, 384-point k-mesh for the field's response in a reduced basis, spin-polarised): 6.4 min on 32 vCPUs (AMD EPYC).", "phono3py and FourPhonon, phonon Boltzmann transport with three-phonon scattering and randomly sampled four-phonon processes, after a fit of force constants to given forces (18 atoms, 405 three-phonon q-points): 5.4 min on 16 vCPUs (AMD EPYC).", "Together these used 19 vCPU-hours."]}}